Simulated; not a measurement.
{"material": "amorphous SiO₂/largely crystalline HfO₂ with an oxide layer of 50% La and 50% Lu, at 10.9×10¹⁴ cations/cm²", "family": "thinner and thicker dipole layers between amorphous silica and largely crystalline hafnia", "design": {"dopant": "La", "codopant": "Lu", "share": 50, "cations": 12}, "added_cations_1e14_per_cm2": {"La": 5.44, "Lu": 5.44}, "method": "Learned potentials made this structure. NEP89 quenched the two films, and PET-MAD relaxed them, and then, with every mass set to 25 u, melted the middle of the stack at 5000 K, held it at 3200 K for 4.5 ps, cooled it to 1400 K in 9 ps and then to 100 K, and relaxed it. r²SCAN at 500 eV (PAW, Γ point, dipole correction) then relaxed it for up to 12 steps, towards 0.12 eV/Å. Atoms tagged 0 stayed where the potentials put them, and those tagged 2 moved as one body. The undoped stacks' and crystalline oxides' values were calculated beforehand in the DFT code, with the same PAW files. A threshold shift is the vacuum step of a blank, which is the same stack with a layer of HfO₂, less this stack's. The blank's layer has as many cations as this one. What HSE06 adds to the blank is taken from a blank with eight. No cell was tested for whether bonds still join the silica to the hafnia.", "check_against_measurements": "At this dose the method failed its check. With La, Al and Y, mean shifts from the blank were 0.37 V off, where predicting no shift gives 0.29, though the three came out in the measured order. From the stack with no layer, which wasn't the check's zero, they were 0.20 V off. The measured values were interpolated or scaled from other doses, and the other elements and quantities are unchecked at this one. Measured with La alone, in other stacks: −55 mV for each 10¹⁴/cm² (Suarez-Segovia et al., IEEE Electron Device Letters), and −0.35 V from a cap of unknown dose (Sato et al., VLSI Symposium 2008). No measured shift was compared for Lu.", "limits": "There is no silicon channel, gate metal or fixed charge, and the layer was put at the interface by hand. The potentials have no explicit long-range electrostatics. PET-MAD's energies favour large dipoles more than r²SCAN's do, so it probably exaggerates differences between layers. The slab's free faces can set its gap. The melt's height is fixed by an assumed volume for each oxide, which the added thickness mostly repeats.", "note": "This is one small glass. Its step scatters from glass to glass by 0.6 to 1.2 V, depending on the layer, so only the mean of many is a prediction. A state's shares are as the DFT code divides it among the atoms, and another division would give other shares.", "zero_of_the_shifts": "The blank only adds HfO₂ to HfO₂, which should shift nothing, yet its vacuum step lies 0.41 ± 0.05 V from that of the stack with no layer, for an unknown cause. So the zero of these shifts is unsure by about that much, and those from the blank were mostly more negative than the measured ones.", "threshold_shift_of_all_cells_V": {"mean": -0.626, "standard_error": 0.07, "cells": 127, "mean_from_the_stack_with_no_layer": -0.213}, "r2SCAN": {"vacuum_step_hafnia_less_silica_eV": -1.25, "slab_gap_eV": 3.974, "highest_filled_state_shares": {"Si": 0.03, "O": 0.9, "Hf": 0.02, "Lu": 0.05, "La": 0.0}, "lowest_empty_state_shares": {"Si": 0.0, "O": 0.45, "Hf": 0.54, "Lu": 0.0, "La": 0.0}, "threshold_shift_V": -0.504, "largest_force_left_eV_per_angstrom": 0.087, "dopants": {"La": {"effective_coordination_number": 5.71, "oxygen_bond_angstrom": 2.446, "share_of_its_oxygens_on_Si": 0.47, "share_of_its_oxygens_on_Hf": 0.6}, "Lu": {"effective_coordination_number": 5.65, "oxygen_bond_angstrom": 2.24, "share_of_its_oxygens_on_Si": 0.38, "share_of_its_oxygens_on_Hf": 0.55}}, "Si_O_Si_bridges": 40, "oxygens_on_one_Si": 16, "O_O_bonds": 0}, "structure_from_the_learned_potentials": {"cell_angstrom": [10.5, 10.5, 31.0], "elements": "Si O O O O O O O O O Si O Si O O Si Si Si O O O O Si O O O O O Si O O Si O O O Si Si O O O O O O O O Si O Si O O Si Si Si O Si Si Si Si O O Si O O Si O O O Si O O Si O O O Hf Hf Hf O O Hf Hf O O O O Hf O O O Hf O O Hf O O O Hf O O Hf Hf Hf O Hf O O O O Hf O Hf O O O Hf Hf O O O O Hf O Hf O Hf O O O O Hf O O O O O O O Hf O O O O Hf Hf Lu O O O O O Lu O La Lu O O La O La La Lu O O O La Lu La O O O O Lu O O", "tags": "101111111000101100001001001001001111110001001000101111111000110011000111211211111111222211121212121221211221222221112122212122121222112111211222111111111111111111111111111111", "positions_angstrom": [[5.825, 4.079, 12.162], [1.604, 3.578, 8.851], [8.755, 1.776, 9.924], [8.732, 4.22, 11.061], [5.401, 10.479, 10.905], [7.965, 9.806, 10.18], [7.439, 0.031, 12.715], [5.292, 4.824, 10.837], [3.518, 1.722, 9.934], [5.848, 6.997, 9.214], [1.526, 3.075, 7.318], [8.261, 9.441, 5.587], [9.177, 5.799, 11.09], [1.726, 1.472, 7.253], [2.478, 5.359, 12.426], [3.218, 6.832, 12.199], [8.939, 3.014, 6.233], [4.393, 4.19, 7.26], [9.164, 0.213, 7.71], [5.529, 4.785, 6.202], [4.719, 3.671, 13.306], [5.599, 0.946, 6.415], [9.341, 0.075, 6.092], [4.363, 6.923, 13.349], [7.541, 5.536, 7.771], [2.897, 3.779, 6.654], [2.11, 9.139, 16.403], [0.413, 10.182, 5.83], [8.28, 0.438, 9.03], [1.65, 3.159, 11.323], [4.138, 5.215, 8.493], [7.196, 8.347, 6.219], [6.726, 2.78, 11.666], [6.543, 8.28, 11.883], [0.311, 9.041, 10.501], [8.797, 0.625, 13.394], [1.371, 9.875, 9.685], [6.917, 9.093, 17.598], [1.435, 9.415, 8.07], [3.192, 10.084, 6.182], [8.231, 4.339, 5.53], [3.324, 6.79, 17.534], [5.116, 2.912, 7.956], [6.744, 0.899, 8.745], [8.467, 6.609, 9.883], [7.1, 5.345, 6.212], [7.702, 2.66, 7.257], [7.386, 6.855, 8.715], [2.87, 9.748, 10.34], [7.171, 6.848, 5.531], [1.978, 2.343, 9.955], [4.738, 5.959, 9.797], [8.307, 2.667, 11.19], [9.026, 6.692, 12.426], [4.132, 0.161, 9.906], [5.484, 9.576, 16.985], [6.803, 9.758, 11.369], [1.708, 10.411, 6.814], [7.702, 8.119, 7.748], [9.097, 1.572, 5.441], [4.713, 3.926, 14.962], [0.24, 4.237, 13.193], [4.488, 10.1, 8.411], [6.295, 1.896, 7.554], [3.413, 3.084, 15.517], [9.06, 2.02, 12.523], [5.653, 8.899, 6.237], [4.717, 10.113, 6.802], [10.487, 3.394, 6.744], [1.044, 1.014, 9.807], [1.142, 4.609, 11.897], [3.683, 6.832, 10.638], [4.766, 5.901, 25.559], [0.232, 8.498, 19.3], [7.271, 7.427, 21.15], [6.204, 9.404, 24.032], [8.8, 8.651, 18.342], [6.569, 2.412, 21.941], [10.216, 3.763, 15.905], [10.331, 0.651, 19.626], [4.192, 7.761, 21.492], [5.456, 0.664, 16.584], [7.606, 4.451, 20.586], [8.995, 1.706, 20.943], [2.324, 5.903, 25.508], [0.954, 2.403, 24.027], [10.016, 9.403, 25.558], [5.09, 0.654, 23.741], [8.102, 2.737, 17.361], [7.205, 0.66, 21.046], [0.136, 2.322, 18.526], [10.339, 7.653, 23.744], [6.089, 2.476, 17.546], [5.091, 7.652, 23.745], [7.878, 6.991, 19.048], [10.34, 4.154, 23.743], [10.344, 6.215, 15.882], [2.324, 2.404, 25.5], [2.541, 7.534, 20.434], [8.87, 4.152, 25.136], [6.207, 2.403, 24.037], [8.732, 3.537, 21.782], [10.016, 5.903, 25.558], [0.561, 7.732, 21.191], [3.139, 4.634, 20.06], [5.09, 4.152, 23.744], [2.366, 0.651, 23.545], [4.106, 2.659, 18.206], [0.955, 5.904, 24.032], [2.324, 9.407, 25.505], [3.618, 4.151, 25.133], [7.575, 2.406, 25.514], [7.618, 4.149, 23.552], [5.923, 6.197, 21.97], [1.826, 4.055, 21.407], [9.815, 1.893, 16.712], [7.618, 0.658, 23.552], [9.572, 8.032, 16.622], [7.617, 7.653, 23.551], [4.765, 9.402, 25.556], [3.618, 0.651, 25.13], [6.307, 1.584, 19.478], [6.204, 5.902, 24.034], [6.082, 3.26, 15.566], [3.619, 7.651, 25.134], [7.575, 9.406, 25.505], [1.795, 5.412, 15.531], [2.368, 4.155, 23.546], [0.92, 9.572, 21.889], [8.869, 7.652, 25.135], [10.018, 2.402, 25.556], [10.339, 0.652, 23.74], [10.319, 4.167, 20.679], [1.076, 2.203, 21.911], [4.765, 2.4, 25.559], [3.923, 9.67, 21.596], [4.243, 9.534, 18.064], [2.62, 0.67, 21.471], [7.575, 5.904, 25.507], [9.198, 7.115, 21.3], [1.19, 5.903, 21.992], [2.367, 7.653, 23.55], [0.955, 9.403, 24.031], [8.87, 0.652, 25.135], [0.151, 8.195, 12.388], [8.4, 5.819, 15.432], [3.602, 2.364, 21.31], [6.609, 9.286, 21.799], [8.743, 1.226, 14.927], [5.175, 8.414, 15.839], [1.448, 3.426, 14.71], [2.204, 7.981, 12.607], [8.236, 3.796, 14.441], [2.395, 8.466, 18.48], [9.94, 9.968, 13.474], [8.554, 9.992, 19.918], [5.739, 6.634, 17.819], [1.85, 0.326, 19.546], [3.016, 0.982, 17.128], [2.513, 4.691, 17.791], [0.23, 9.504, 15.569], [0.312, 5.776, 17.808], [6.065, 4.377, 18.396], [4.673, 5.45, 15.546], [6.663, 7.221, 13.795], [3.116, 7.223, 15.25], [8.961, 4.672, 18.73], [9.848, 0.02, 17.643], [0.615, 7.622, 14.639], [0.326, 5.65, 10.925], [1.051, 1.389, 15.693], [5.228, 3.42, 20.371], [6.819, 5.034, 13.019], [5.398, 7.589, 19.954]]}, "structure_after_r2SCAN": {"cell_angstrom": [10.5, 10.5, 31.0], "elements": "Si O O O O O O O O O Si O Si O O Si Si Si O O O O Si O O O O O Si O O Si O O O Si Si O O O O O O O O Si O Si O O Si Si Si O Si Si Si Si O O Si O O Si O O O Si O O Si O O O Hf Hf Hf O O Hf Hf O O O O Hf O O O Hf O O Hf O O O Hf O O Hf Hf Hf O Hf O O O O Hf O Hf O O O Hf Hf O O O O Hf O Hf O Hf O O O O Hf O O O O O O O Hf O O O O Hf Hf Lu O O O O O Lu O La Lu O O La O La La Lu O O O La Lu La O O O O Lu O O", "tags": "101111111000101100001001001001001111110001001000101111111000110011000111211211111111222211121212121221211221222221112122212122121222112111211222111111111111111111111111111111", "positions_angstrom": [[5.87, 3.966, 12.065], [1.604, 3.578, 8.851], [8.82, 1.767, 9.846], [8.802, 4.145, 11.034], [5.38, 10.486, 10.897], [7.95, 9.792, 10.147], [7.423, -0.105, 12.669], [5.382, 4.811, 10.781], [3.501, 1.743, 9.953], [5.848, 6.997, 9.214], [1.526, 3.075, 7.318], [8.261, 9.441, 5.587], [9.119, 5.74, 11.09], [1.726, 1.472, 7.253], [2.449, 5.416, 12.327], [3.247, 6.854, 12.081], [8.939, 3.014, 6.233], [4.393, 4.19, 7.26], [9.164, 0.213, 7.71], [5.529, 4.785, 6.202], [4.68, 3.483, 13.081], [5.599, 0.946, 6.415], [9.341, 0.075, 6.092], [4.41, 6.792, 13.202], [7.541, 5.536, 7.771], [2.897, 3.779, 6.654], [2.269, 8.83, 16.154], [0.413, 10.182, 5.83], [8.28, 0.438, 9.03], [1.585, 3.176, 11.346], [4.138, 5.215, 8.493], [7.196, 8.347, 6.219], [6.774, 2.684, 11.535], [6.478, 8.204, 11.717], [0.281, 9.033, 10.426], [8.84, 0.42, 13.266], [1.361, 9.889, 9.668], [7.083, 8.781, 17.253], [1.435, 9.415, 8.07], [3.192, 10.084, 6.182], [8.231, 4.339, 5.53], [3.483, 6.5, 17.267], [5.116, 2.912, 7.956], [6.744, 0.899, 8.745], [8.451, 6.57, 9.884], [7.1, 5.345, 6.212], [7.702, 2.66, 7.257], [7.386, 6.855, 8.715], [2.852, 9.769, 10.321], [7.171, 6.848, 5.531], [1.96, 2.352, 9.968], [4.772, 5.936, 9.771], [8.362, 2.59, 11.14], [8.923, 6.615, 12.43], [4.115, 0.175, 9.898], [5.633, 9.269, 16.694], [6.764, 9.705, 11.302], [1.708, 10.411, 6.814], [7.702, 8.119, 7.748], [9.097, 1.572, 5.441], [4.739, 3.623, 14.738], [0.208, 4.313, 13.202], [4.488, 10.1, 8.411], [6.295, 1.896, 7.554], [3.44, 2.764, 15.274], [9.111, 1.854, 12.431], [5.653, 8.899, 6.237], [4.717, 10.113, 6.802], [10.487, 3.394, 6.744], [1.03, 1.026, 9.816], [1.103, 4.66, 11.892], [3.679, 6.812, 10.532], [4.979, 5.434, 25.148], [0.378, 8.231, 18.979], [7.426, 7.009, 20.75], [6.418, 8.937, 23.622], [8.926, 8.284, 17.956], [6.76, 1.971, 21.563], [10.427, 3.409, 15.761], [10.549, 0.084, 19.367], [4.321, 7.262, 21.138], [5.601, 0.335, 16.238], [7.798, 3.978, 20.194], [9.196, 1.218, 20.603], [2.537, 5.436, 25.097], [1.167, 1.936, 23.616], [10.23, 8.936, 25.148], [5.303, 0.187, 23.33], [8.248, 2.471, 17.006], [7.384, 0.221, 20.678], [0.404, 1.796, 18.285], [10.552, 7.186, 23.334], [6.236, 2.094, 17.259], [5.304, 7.185, 23.335], [8.006, 6.624, 18.672], [10.553, 3.687, 23.332], [10.508, 5.867, 15.586], [2.537, 1.936, 25.09], [2.661, 7.084, 20.078], [9.083, 3.685, 24.725], [6.42, 1.936, 23.626], [8.954, 3.076, 21.358], [10.23, 5.436, 25.148], [0.701, 7.286, 20.813], [3.388, 4.259, 19.78], [5.303, 3.685, 23.334], [2.579, 0.184, 23.134], [4.277, 2.299, 17.895], [1.168, 5.437, 23.622], [2.537, 8.94, 25.095], [3.831, 3.684, 24.722], [7.788, 1.939, 25.104], [7.831, 3.682, 23.141], [6.125, 5.699, 21.558], [2.01, 3.608, 21.01], [9.988, 1.533, 16.53], [7.831, 0.191, 23.141], [9.678, 7.71, 16.224], [7.83, 7.186, 23.14], [4.978, 8.935, 25.146], [3.831, 0.184, 24.72], [6.526, 1.185, 19.109], [6.417, 5.435, 23.624], [6.089, 2.889, 15.283], [3.832, 7.184, 24.724], [7.788, 8.939, 25.095], [1.947, 5.069, 15.277], [2.581, 3.688, 23.136], [1.05, 9.145, 21.477], [9.082, 7.185, 24.724], [10.231, 1.934, 25.145], [10.552, 0.185, 23.33], [10.519, 3.72, 20.275], [1.303, 1.721, 21.494], [4.978, 1.933, 25.148], [4.081, 9.168, 21.242], [4.433, 9.246, 17.8], [2.874, 0.249, 21.077], [7.788, 5.437, 25.097], [9.361, 6.601, 20.848], [1.367, 5.444, 21.601], [2.58, 7.186, 23.14], [1.168, 8.936, 23.62], [9.084, 0.185, 24.725], [0.234, 7.991, 12.214], [8.498, 5.376, 15.643], [3.851, 1.917, 20.92], [6.78, 8.847, 21.437], [8.8, 0.963, 14.795], [5.309, 8.104, 15.56], [1.508, 3.068, 14.409], [2.312, 8.078, 12.43], [8.247, 3.494, 14.457], [2.59, 8.191, 18.234], [9.957, 9.739, 13.276], [8.688, 9.514, 19.604], [5.9, 6.255, 17.426], [2.114, -0.15, 19.179], [3.138, 0.66, 16.834], [2.719, 4.389, 17.466], [0.398, 9.215, 15.306], [0.501, 5.55, 17.506], [6.195, 4.028, 18.07], [4.731, 5.113, 15.38], [6.695, 7.126, 13.607], [3.184, 6.954, 15.072], [9.092, 4.411, 18.327], [9.957, -0.384, 17.336], [0.819, 7.304, 14.369], [0.283, 5.731, 10.941], [1.13, 1.007, 15.368], [5.455, 3.105, 20.051], [6.841, 4.841, 13.018], [5.536, 7.158, 19.604]]}, "run_times": ["melt and quench of 2 cells with the learned potential PET-MAD, 64 runs (174 atoms): 2,757 to 5,370 s each on 4 vCPUs (AMD EPYC, Intel Xeon).", "r²SCAN relaxation, 128 runs (174 atoms): 119 to 1,285 s each on 16 vCPUs (AMD EPYC, Intel Xeon).", "HSE06 single point, 3 runs (174 atoms): 583 to 1,109 s each on 16 vCPUs (AMD EPYC, Intel Xeon)."]}